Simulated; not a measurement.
{"film": "amorphous In–Zn oxide (In:Zn = 5:1)", "defect": "one added H", "series": "Added H atoms in amorphous In–Zn oxide (In:Zn = 5:1), from site to site", "method": "Plane-wave PAW DFT in our DFT code, at the one k-point (¼, ¼, ¼) and at the film's own fixed lattice. r²SCAN found the structures, with the middle of a smooth cutoff at 330 eV in the searches and then at 540 eV. HSE06, DD-PBE0 and HISS are single points at those structures, at 510 eV. DD-PBE0 has 1/ε∞ = 0.244 of exact exchange, by the film's calculated ε∞, and HISS is a double range-separated hybrid. An even number of electrons was relaxed without spin, and then tested for a lower magnetic state in r²SCAN, but in the hybrids only at saddles with a narrow gap. \"HSE06, relaxed\" is no single point, but has each structure converged again in HSE06. At each charge DFT relaxed starting structures about the site, and for a full shell that stayed there a learned potential proposed more. The lowest form at the site was taken, which needn't be the lowest in the cell. Where hops were searched, it then settled, step by step, into any lower minimum that it reaches with its electrons kept, either over less than 0.2 eV or, if that minimum is no hop away, by a way no higher than its lowest hop. Values are for the settled form unless they say otherwise. H was searched throughout one sphere, of radius 3.5 Å about an O, so its forms lie at different places. At +1 it's a hydroxyl. At −1 it was searched as H⁻ on metal, and separately as a hydroxyl beside two electrons that metals trap within 4.2 Å of the H, and a level takes the lower of those in each method unless it says otherwise. That second search mostly began by drawing two metals together as the O between them made way. It had no learned potential, hops or settling, so how fast its form arises is unknown, and charge 0 wasn't started from it. A hop moves an O or H by over 1.5 Å to another site, or changes what an H is bonded to. It keeps any trapped electrons at every minimum and saddle on its way, and in r²SCAN has a barrier back of at least 0.15 eV. Its barrier is r²SCAN's highest saddle over the start, with no zero-point energy or correction for images. Where it has several, those within 0.1 eV of that one were tested too, and some lower ones, as where its prefactor is large. Its rate adds the waiting time over any of them that lengthens the wait by a quarter or more in some method. An untested one may still be the slowest. A rate is along that one way, and counts no time in any minimum but the start. A hop's end may fall further. A single hop may be undone, so these aren't the activation energies of diffusion. Climbing-image nudged elastic bands (NEBs) ran towards the likeliest neighbouring minima. A saddle was sought at each hump, and any that converged was relaxed down both sides, until saddles, or NEBs with no hump, joined the two ends, or a few rounds had run. The lowest hops found are given, with each sort of end in turn. Rates are from harmonic transition-state theory with quantum modes and no thermal expansion, times Skodje and Truhlar's tunnelling factor for a parabolic barrier. A prefactor is one saddle's rate divided by exp(−barrier/kT), so it includes the zero-point energy, which the barrier leaves out. Every method's rate has r²SCAN's prefactor, in which any other mode within 15 cm⁻¹ of zero counts as 15. The modes are the whole cell's, at the lower cutoff. Structures and charges are r²SCAN's. In, Ga and Zn count as bonded to O within 2.65, 2.35 and 2.5 Å, and to H within 2.45, 2.2 and 2.25. A bond to O is broken or made if it passes that by 0.15 Å on both sides. Coordinates are in Å from the O, the vacant site, the H or the middle of two H.", "film's_making": "The film is modelled by 7 cubic, periodic and stoichiometric cells of 174 atoms, with no surface and no hydrogen of their own. A learned potential cooled each from a melt, at 30 K/ps from 1,900 to 700 K, at no pressure. Most compositions were cooled more slowly, but those like this one then tend to crystallise. 1 more of this film's cells was dropped for beginning to crystallise. r²SCAN relaxed the cells to zero pressure, though a cube keeps a shear stress of about 1 GPa, and aged them: it put a vacancy (neutral, and +2) or a proton at each O, or a hydride beside each metal atom, relaxed, undid that and relaxed again, and kept any form that was over 0.04 eV lower with no O–O or metal–metal bond. A wider search can still find lower ones. A sputtered or ALD film isn't made so, and its structure may differ.", "known_errors": "At 34 sites r²SCAN's search was repeated with twice the effort and another seed. Of their 50 lowest barriers, 37 stayed within 0.05 eV. The rest moved by a median of 24%, and three several-fold, mostly as the defect began in another form. At the full cutoff and with opposite finite differences, 12 hops' r²SCAN prefactors moved by 0.08 of a decade (root mean square; 20%), but the harmonic approximation itself wasn't tested. Converged again in cells eight times as large, in r²SCAN at the lower cutoff, 61 barriers moved by 0.10 eV (root mean square; 12% of their mean), and most where the defect rearranges the film widely. Nine more had saddles whose filled level lay over r²SCAN's conduction edge or within 0.3 eV of it, and at least four of those ionised. Even with their electrons kept at the defect, the nine fell by 25% on average (17% in HSE06 at those structures), and two by over 75%. At the same structures, 31 r²SCAN barriers differed in VASP by 0.05 eV (root mean square; 6%). Against the RPA at the same structures, 36 barriers of defects with H were on average 12% lower in r²SCAN, and 7 to 8% in HSE06 and DD-PBE0, while HISS's scattered by 12%. For 24 of bare vacancies, the root mean square difference was 5% in HSE06 and DD-PBE0, 10% in r²SCAN and 14% in HISS. ", "lab_check": "We found no measurement of single hops in a film, or of H⁻'s, so only H⁺'s long-range diffusion was tested. For H⁺ in crystalline In₂O₃, HSE06's diffusivity at 450 °C was 6 times the measured one, within our bar of 30 times, but its activation energy was 44% (0.21 eV) too high, which misses our bar of 25%. In amorphous InGaZnO₄, HSE06's diffusivity (a geometric mean of eight cells) was off from four measured ones by a factor of 12 (from the logarithms' root mean square), within the bar of 30, being about 12 times too low at 100 °C and 19 times too high at 400. Its activation energy was 54% (0.44 eV) over the slope through those four, which misses the bar of 25%, and the other methods' were 46 to 68% over. The search was widened after the first comparison, in which HSE06 had a factor of 14 and 61%. The four are from one study, by way of a later paper's figure, of films rich in H whose ratio we took to be 1:1:1, and don't lie on one line: deuterium's slope up to 200 °C is 0.89 eV, and H's from 300 °C is 1.29. In crystalline ZnO, where we set no bar as measured slopes disagree, HSE06's diffusivity at 300 °C was about 85 times two measured ones, which traps may lower. Models of films' anneals and transistors' drift that were built on like calculations have missed their tests against measurements.", "cell": {"atoms": "In60 Zn12 O102", "side_Å": 13.25, "film's_density_g/cm³": 6.63}, "site": "cell 4, site 150, an O that was chosen at random, apart from its cell's others", "charges": [{"charge": "+1", "start": {"hydrogen_is": "a hydroxyl", "hydrogen": [{"nearest_O_Å": 0.983, "next_O_Å": 1.77, "between_those_O_Å": 2.55, "nearest_O's_metals": "In at 2.18 Å (6 O), In at 2.19 Å (5 O), In at 2.32 Å (6 O)", "Bader_charge_e": 0.59}]}, "search": "14 relaxations at neighbouring places, 20 NEBs and 31 saddles", "hops": [{"hop": "the proton moves to another O", "saddles_on_the_way": 1, "H_moves_Å": [1.5], "film's_change": {"furthest_move": "O by 0.29 Å"}, "saddle": {"its_unstable_mode_moves_most": "H", "hydrogen": [{"nearest_O_Å": 1.121, "next_O_Å": 1.33, "between_those_O_Å": 2.39, "nearest_O's_metals": "Zn at 1.90 Å (4 O), In at 2.08 Å (5 O), In at 2.50 Å (6 O)", "Bader_charge_e": 0.62}], "atoms_within_3.5_Å_of_the_moving_H_xyz": "H 0.00 0.00 0.00; O -0.10 0.76 -0.82; O 0.41 -0.46 1.18; Zn -1.54 1.56 0.14; In 2.12 0.60 0.33; O -0.68 -2.30 -0.76; In 0.84 -2.50 0.68; O 2.51 -1.53 -0.27; O -2.21 0.67 1.84; In -1.03 -0.81 2.77; In 0.64 1.93 -2.38; O 2.57 0.94 -1.74", "imaginary_wavenumber_cm⁻¹": 532}, "end": {"hydrogen_is": "a hydroxyl", "hydrogen": [{"nearest_O_Å": 0.983, "next_O_Å": 1.91, "between_those_O_Å": 2.88, "nearest_O's_metals": "Zn at 1.92 Å (4 O), In at 2.12 Å (5 O), In at 2.43 Å (6 O)", "Bader_charge_e": 0.62}]}, "end_over_the_start_eV": {"r²SCAN": 0.04, "HSE06": 0.09, "DD-PBE0": 0.09, "HISS": 0.16, "HSE06, relaxed": 0.09}, "barrier_eV": {"r²SCAN": 0.41, "HSE06": 0.45, "DD-PBE0": 0.45, "HISS": 0.52, "HSE06, relaxed": 0.45}, "barrier's_range_across_methods": {"eV": 0.1, "percent_of_their_mean": 23}, "zero-point_change_eV": -0.14, "rates": {"100 °C": {"prefactor_THz": 810.0, "log10_of_the_rate_per_second": {"r²SCAN": 9.3, "HSE06": 8.9, "DD-PBE0": 8.8, "HISS": 7.9, "HSE06, relaxed": 8.8}, "range_in_decades": 1.4, "H's_rate_over_D's": 3.4}, "250 °C": {"prefactor_THz": 270.0, "log10_of_the_rate_per_second": {"r²SCAN": 10.4, "HSE06": 10.1, "DD-PBE0": 10.1, "HISS": 9.4, "HSE06, relaxed": 10.1}, "range_in_decades": 1.0, "H's_rate_over_D's": 2.4}, "400 °C": {"prefactor_THz": 150.0, "log10_of_the_rate_per_second": {"r²SCAN": 11.1, "HSE06": 10.8, "DD-PBE0": 10.8, "HISS": 10.3, "HSE06, relaxed": 10.8}, "range_in_decades": 0.8, "H's_rate_over_D's": 2.0}}}, {"hop": "the proton moves to another O", "saddles_on_the_way": 2, "H_moves_Å": [1.69], "film's_change": {"furthest_move": "Zn by 0.97 Å", "move_over_0.5_Å": "1 Zn and 1 O", "bonds_broken": "1 Zn–O", "bonds_made": "1 In–O and 2 Zn–O"}, "saddle": {"its_unstable_mode_moves_most": "H", "hydrogen": [{"nearest_O_Å": 1.195, "next_O_Å": 1.33, "between_those_O_Å": 2.42, "nearest_O's_metals": "In at 2.14 Å (5 O), In at 2.16 Å (4 O), In at 2.24 Å (6 O)", "Bader_charge_e": 0.6}], "atoms_within_3.5_Å_of_the_moving_H_xyz": "H 0.00 0.00 0.00; O -0.26 -0.94 -0.69; O 0.59 0.46 1.10; In 1.34 -1.49 0.79; O 0.49 2.12 -0.81; In -1.86 -2.02 0.24; Zn -0.97 2.58 0.24; In 2.31 1.71 0.25; O -0.70 -1.84 2.12; O 2.87 -0.42 -0.22; In -0.63 0.26 2.84; In 0.02 -1.21 -2.81; O -1.78 1.79 1.94; O -3.27 -0.43 -0.13", "imaginary_wavenumber_cm⁻¹": 1211}, "end": {"hydrogen_is": "a hydroxyl", "hydrogen": [{"nearest_O_Å": 0.996, "next_O_Å": 1.9, "between_those_O_Å": 2.87, "nearest_O's_metals": "In at 2.22 Å (5 O), In at 2.26 Å (6 O), In at 2.27 Å (5 O)", "Bader_charge_e": 0.62}]}, "end_over_the_start_eV": {"r²SCAN": 0.16, "HSE06": 0.34, "DD-PBE0": 0.33, "HISS": 0.52, "HSE06, relaxed": 0.3}, "barrier_eV": {"r²SCAN": 0.84, "HSE06": 0.98, "DD-PBE0": 0.97, "HISS": 1.17, "HSE06, relaxed": 0.95}, "barrier's_range_across_methods": {"eV": 0.33, "percent_of_their_mean": 34}, "zero-point_change_eV": -0.16, "rates": {"100 °C": {"prefactor_THz": 9400.0, "log10_of_the_rate_per_second": {"r²SCAN": 4.6, "HSE06": 2.8, "DD-PBE0": 2.8, "HISS": 0.1, "HSE06, relaxed": 3.2}, "range_in_decades": 4.5, "H's_rate_over_D's": 6.8}, "250 °C": {"prefactor_THz": 1700.0, "log10_of_the_rate_per_second": {"r²SCAN": 7.1, "HSE06": 5.8, "DD-PBE0": 5.8, "HISS": 3.9, "HSE06, relaxed": 6.1}, "range_in_decades": 3.2, "H's_rate_over_D's": 3.4}, "400 °C": {"prefactor_THz": 760.0, "log10_of_the_rate_per_second": {"r²SCAN": 8.6, "HSE06": 7.6, "DD-PBE0": 7.6, "HISS": 6.1, "HSE06, relaxed": 7.8}, "range_in_decades": 2.5, "H's_rate_over_D's": 2.5}}}, {"hop": "the proton moves to another O", "saddles_on_the_way": 2, "H_moves_Å": [1.66], "film's_change": {"furthest_move": "O by 1.81 Å", "move_over_0.5_Å": "4 O", "bonds_broken": "2 In–O", "bonds_made": "3 In–O"}, "saddle": {"its_unstable_mode_moves_most": "H", "hydrogen": [{"nearest_O_Å": 1.064, "next_O_Å": 1.51, "between_those_O_Å": 2.45, "nearest_O's_metals": "Zn at 2.06 Å (4 O), In at 2.14 Å (5 O), In at 2.16 Å (6 O)", "Bader_charge_e": 0.62}], "atoms_within_3.5_Å_of_the_moving_H_xyz": "H 0.00 0.00 0.00; O -0.97 0.32 0.28; O 1.39 -0.25 0.54; Zn -0.47 1.78 -1.10; In -0.20 -0.58 2.09; O 1.07 1.08 -1.89; O 0.23 -2.02 -1.69; In 1.70 -2.20 -0.18; O -0.21 -2.70 1.04; In 2.84 0.82 -0.70; In -3.07 0.22 -0.16; O -2.23 1.32 -1.89; O -1.45 1.11 2.79; O -0.19 3.36 -0.02; In -1.37 -2.99 -0.83", "imaginary_wavenumber_cm⁻¹": 382}, "end": {"hydrogen_is": "a hydroxyl", "hydrogen": [{"nearest_O_Å": 0.988, "next_O_Å": 1.89, "between_those_O_Å": 2.87, "nearest_O's_metals": "Zn at 2.06 Å (4 O), In at 2.15 Å (5 O), In at 2.16 Å (6 O)", "Bader_charge_e": 0.61}]}, "end_over_the_start_eV": {"r²SCAN": 0.67, "HSE06": 0.64, "DD-PBE0": 0.65, "HISS": 0.73, "HSE06, relaxed": 0.65}, "barrier_eV": {"r²SCAN": 1.05, "HSE06": 1.04, "DD-PBE0": 1.04, "HISS": 1.14, "HSE06, relaxed": 1.04}, "barrier's_range_across_methods": {"eV": 0.1, "percent_of_their_mean": 10}, "zero-point_change_eV": -0.1, "rates": {"100 °C": {"prefactor_THz": 120.0, "log10_of_the_rate_per_second": {"r²SCAN": -0.2, "HSE06": 0.1, "DD-PBE0": 0.0, "HISS": -1.3, "HSE06, relaxed": 0.0}, "range_in_decades": 1.4, "H's_rate_over_D's": 2.4}, "250 °C": {"prefactor_THz": 55.0, "log10_of_the_rate_per_second": {"r²SCAN": 3.6, "HSE06": 3.8, "DD-PBE0": 3.7, "HISS": 2.8, "HSE06, relaxed": 3.7}, "range_in_decades": 1.0, "H's_rate_over_D's": 1.9}, "400 °C": {"prefactor_THz": 37.0, "log10_of_the_rate_per_second": {"r²SCAN": 5.7, "HSE06": 5.8, "DD-PBE0": 5.7, "HISS": 5.1, "HSE06, relaxed": 5.8}, "range_in_decades": 0.8, "H's_rate_over_D's": 1.7}}}]}, {"charge": "−1", "start": {"hydrogen_is": "H on metal", "hydrogen": [{"nearest_O_Å": 2.414, "its_metals": "In at 1.87 Å (4 O), In at 2.04 Å (5 O)", "Bader_charge_e": -0.46}]}, "search": "22 relaxations at neighbouring places, 12 NEBs and 21 saddles", "ionising": "It can give electrons to the conduction band, as it becomes a hydroxyl. In r²SCAN the lowest such way found has its top 0.77 eV over the start. That is only an upper bound, and has no rate, since the band lies well over its true edge at this k-point. That way is lower than any hop that was found at this charge, so in r²SCAN it would probably ionise first.", "hops": [{"hop": "H moves among the metals", "saddles_on_the_way": 1, "H_moves_Å": [3.89], "film's_change": {"furthest_move": "O by 1.02 Å", "move_over_0.5_Å": "1 O", "bonds_broken": "1 In–O", "bonds_made": "1 In–O"}, "saddle": {"its_unstable_mode_moves_most": "H", "hydrogen": [{"nearest_O_Å": 2.166, "its_metals": "In at 1.75 Å (3 O), Zn at 2.21 Å (4 O), In at 2.40 Å (5 O)", "Bader_charge_e": -0.32}], "atoms_within_3.5_Å_of_the_moving_H_xyz": "H 0.00 0.00 0.00; In 0.79 -1.08 1.14; O 1.95 0.65 -0.69; Zn -1.40 1.01 1.38; O -1.30 -0.86 1.79; In 0.56 0.23 -2.32; O -1.17 -0.92 -2.10; O 0.40 2.06 1.74; O -2.03 1.89 -0.27; O 1.14 -2.79 -0.18; Zn -0.16 -2.64 -1.61; In 1.85 2.59 0.17; In -2.65 0.58 -1.84; O -0.91 1.78 -2.78; In -2.55 -2.22 0.90", "imaginary_wavenumber_cm⁻¹": 86}, "end": {"hydrogen_is": "H on metal", "hydrogen": [{"nearest_O_Å": 2.41, "its_metals": "In at 1.87 Å (6 O), In at 1.90 Å (5 O)", "Bader_charge_e": -0.42}]}, "end_over_the_start_eV": {"r²SCAN": -0.26, "HSE06": -0.34, "DD-PBE0": -0.33, "HISS": -0.39, "HSE06, relaxed": -0.38}, "barrier_eV": {"r²SCAN": 0.79, "HSE06": 0.71, "DD-PBE0": 0.72, "HISS": 0.78, "HSE06, relaxed": 0.62}, "barrier's_range_across_methods": {"eV": 0.17, "percent_of_their_mean": 23}, "zero-point_change_eV": 0.0, "rates": {"100 °C": {"prefactor_THz": 55.0, "log10_of_the_rate_per_second": {"HSE06": 4.1, "DD-PBE0": 4.0, "HISS": 3.2, "HSE06, relaxed": 5.4}, "range_in_decades": 2.2, "H's_rate_over_D's": 1.0}, "250 °C": {"prefactor_THz": 60.0, "log10_of_the_rate_per_second": {"HSE06": 6.9, "DD-PBE0": 6.9, "HISS": 6.2, "HSE06, relaxed": 7.8}, "range_in_decades": 1.6, "H's_rate_over_D's": 1.0}, "400 °C": {"prefactor_THz": 62.0, "log10_of_the_rate_per_second": {"HSE06": 8.5, "DD-PBE0": 8.4, "HISS": 7.9, "HSE06, relaxed": 9.2}, "range_in_decades": 1.2, "H's_rate_over_D's": 1.0}}, "notes": ["At the saddle, in r²SCAN, the highest filled level lies over the conduction edge or within 0.3 eV of it, so in a larger cell the band may take its electrons."]}, {"hop": "H moves among the metals", "saddles_on_the_way": 2, "H_moves_Å": [4.22], "film's_change": {"furthest_move": "O by 1.05 Å", "move_over_0.5_Å": "2 O", "bonds_broken": "2 In–O", "bonds_made": "2 In–O"}, "saddle": {"its_unstable_mode_moves_most": "H", "hydrogen": [{"nearest_O_Å": 2.275, "its_metals": "Zn at 1.71 Å (4 O)", "Bader_charge_e": -0.27}], "atoms_within_3.5_Å_of_the_moving_H_xyz": "H 0.00 0.00 0.00; Zn 0.26 1.62 0.48; O 1.06 -1.98 -0.39; O -1.62 1.62 -0.46; O 1.89 1.41 -0.45; O -2.13 -1.21 0.11; In -1.85 -0.14 -1.76; O -0.56 1.07 2.31; In -2.38 0.51 1.38; In -0.62 -2.73 0.52; O 2.33 -0.09 1.92; O -0.29 -0.89 -3.08; In 0.68 -0.39 3.17; In 1.40 -1.82 -2.36; In 2.53 -2.01 1.08", "imaginary_wavenumber_cm⁻¹": 193}, "end": {"hydrogen_is": "H on metal", "hydrogen": [{"nearest_O_Å": 2.381, "its_metals": "In at 1.77 Å (4 O), In at 2.13 Å (4 O)", "Bader_charge_e": -0.38}]}, "end_over_the_start_eV": {"r²SCAN": 0.32, "HSE06": 0.24, "DD-PBE0": 0.24, "HISS": 0.24, "HSE06, relaxed": 0.23}, "barrier_eV": {"r²SCAN": 0.91, "HSE06": 1.14, "DD-PBE0": 1.16, "HISS": 1.4, "HSE06, relaxed": 1.03}, "barrier's_range_across_methods": {"eV": 0.49, "percent_of_their_mean": 44}, "zero-point_change_eV": -0.08, "rates": {"100 °C": {"prefactor_THz": 330.0, "log10_of_the_rate_per_second": {"DD-PBE0": -1.1, "HSE06, relaxed": 0.5}, "range_in_decades": 1.7, "H's_rate_over_D's": 1.5}, "250 °C": {"prefactor_THz": 230.0, "log10_of_the_rate_per_second": {"DD-PBE0": 3.2, "HSE06, relaxed": 4.4}, "range_in_decades": 1.2, "H's_rate_over_D's": 1.4}, "400 °C": {"prefactor_THz": 190.0, "log10_of_the_rate_per_second": {"DD-PBE0": 5.6, "HSE06, relaxed": 6.5}, "range_in_decades": 0.9, "H's_rate_over_D's": 1.3}}, "notes": ["At the saddle, in r²SCAN, HSE06 and HISS, the highest filled level lies over the conduction edge or within 0.3 eV of it, so in a larger cell the band may take its electrons."]}]}], "note_on_the_runs": "A run of rough relaxations has up to four, with the time of all and the steps of the longest.", "run_times": ["rough r²SCAN relaxations of a search, in our DFT code, 10 runs (175 atoms): 121 to 572 s each on 8 vCPUs (AMD EPYC).", "rough r²SCAN bands, with their saddles and descents, in our DFT code, 32 runs (175 atoms): 306 to 2,244 s each on 8 vCPUs (AMD EPYC, Intel Xeon).", "r²SCAN saddle search and single point, in our DFT code, 6 runs (175 atoms): 221 to 633 s each on 8 vCPUs (AMD EPYC).", "single points in HSE06, DD-PBE0, HISS, with the search for lower states, in our DFT code, 8 runs (175 atoms): 38 to 180 s each on one H200.", "HSE06 saddle search and single point, in our DFT code, 5 runs (175 atoms): 32 to 49 s each on one H200.", "r²SCAN relaxation and single point, in our DFT code, 5 runs (175 atoms): 154 to 297 s each on 8 vCPUs (AMD EPYC).", "single points in HSE06, DD-PBE0, HISS, with the search for lower states, in our DFT code, 2 runs (175 atoms): 41 to 104 s each on one H100.", "HSE06 relaxation and single point, in our DFT code, 5 runs (175 atoms): 22 to 26 s each on one H200.", "the whole cell's rough r²SCAN force constants, by finite differences, in our DFT code, 7 runs (175 atoms): 197 to 258 s each on one H200."]}